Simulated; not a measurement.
{"material": "amorphous Si₅₉B₃₂Al₉ oxynitride with 6% N", "nominal_atomic_percent": {"Al": 3.28, "B": 11.67, "N": 3.81, "O": 59.73, "Si": 21.51}, "how_its_cells_were_made": "The learned potential PET-MAD-S 1.6 cooled 6 melts of about 99 atoms (starting temperature 4100 to 4500 K) at 110 to 120 K/ps, with its pressure corrected to DFT's, to 45% of their starting temperature, and then to 300 K in a few ps. VASP, in r²SCAN+rVV10 without spin, then relaxed each glass's atoms and volume at 0 K. Springs kept the hot anions from pairing. So fast a quench leaves more disorder than a real glass has, and the composition may really crystallise or unmix.", "caution": "Some of these results are doubtful; see the notes after them.", "cell": "Number 6 of 6. One cell's values scatter about the glass's.", "atoms_in_the_cell": {"Al": 4, "B": 12, "N": 4, "O": 60, "Si": 21}, "structure": {"method": "A learned potential's quench, last relaxed in r²SCAN+rVV10 by our DFT code.", "cubic_cell_side_angstrom": 11.342, "positions_angstrom": {"Al": [[2.34, 7.98, 11.15], [9.68, 2.1, 7.24], [10.78, 0.23, 8.66], [2.53, 7.39, 3.21]], "B": [[4.14, 3.28, 0.0], [2.28, 5.22, 7.78], [2.48, 4.55, 3.94], [10.48, 5.01, 5.33], [1.0, 6.63, 1.15], [11.28, 9.43, 6.88], [5.18, 9.7, 4.87], [10.08, 6.19, 2.11], [9.19, 4.14, 0.05], [5.47, 4.97, 3.14], [5.34, 0.09, 2.86], [6.82, 2.15, 2.83]], "N": [[11.05, 9.88, 8.18], [2.28, 3.5, 4.66], [11.34, 6.09, 1.98], [10.23, 7.87, 9.85]], "O": [[1.5, 4.17, 8.16], [2.69, 5.63, 3.31], [3.67, 1.27, 5.35], [4.58, 0.14, 10.42], [10.27, 3.16, 8.49], [1.65, 8.38, 9.53], [4.34, 0.57, 7.82], [4.06, 7.18, 10.38], [5.64, 9.25, 11.24], [5.77, 5.29, 9.56], [3.7, 4.53, 10.96], [8.78, 6.32, 2.17], [7.47, 3.02, 3.69], [1.77, 7.81, 4.73], [9.48, 4.6, 4.5], [11.02, 6.26, 5.22], [2.9, 1.45, 2.89], [9.87, 5.23, 10.91], [8.31, 6.02, 9.05], [11.2, 1.06, 7.08], [5.81, 8.47, 4.86], [0.84, 2.67, 1.8], [4.52, 9.43, 8.84], [2.12, 11.06, 6.75], [1.1, 1.05, 4.72], [3.16, 9.49, 0.22], [10.38, 0.85, 1.23], [10.99, 9.87, 0.14], [1.79, 7.72, 1.65], [8.79, 10.31, 10.14], [10.01, 2.31, 3.38], [6.76, 7.94, 2.38], [5.98, 1.2, 3.34], [4.5, 10.12, 5.97], [6.63, 11.0, 8.71], [6.44, 7.73, 9.28], [0.06, 0.75, 10.13], [10.85, 5.76, 8.46], [1.37, 6.42, 11.21], [7.15, 6.52, 0.12], [5.43, 2.89, 11.06], [9.05, 0.78, 8.36], [3.44, 5.5, 8.44], [8.76, 8.53, 0.74], [9.78, 3.42, 1.03], [7.21, 2.12, 1.53], [7.92, 3.84, 10.97], [5.15, 4.01, 2.44], [7.53, 1.33, 10.46], [3.22, 2.43, 0.51], [8.85, 2.32, 5.79], [11.3, 10.13, 5.72], [10.93, 4.17, 6.31], [5.81, 6.0, 3.85], [4.16, 7.88, 2.93], [5.17, 10.4, 3.71], [4.92, 11.27, 1.57], [1.93, 6.04, 6.74], [1.59, 0.36, 0.87], [0.33, 8.05, 7.03]], "Si": [[10.59, 2.33, 1.88], [5.15, 8.42, 9.94], [7.95, 0.18, 9.45], [9.82, 6.21, 9.63], [5.62, 7.62, 3.48], [8.94, 3.04, 4.36], [0.11, 0.11, 0.25], [11.24, 4.29, 7.91], [4.47, 10.38, 0.3], [6.97, 6.31, 9.85], [6.97, 2.55, 0.02], [4.2, 5.56, 9.84], [0.23, 8.44, 8.91], [0.76, 0.19, 6.01], [5.01, 10.99, 8.95], [0.99, 7.0, 5.85], [2.5, 1.9, 4.4], [9.65, 9.14, 10.89], [7.82, 7.36, 1.33], [2.15, 1.75, 1.49], [3.68, 0.09, 6.44]]}}, "density": {"method": "The volume that VASP's r²SCAN+rVV10 gave after the learned potential's quench.", "known_error": "It was 4% from the measured density (root mean square) in 45 oxide glasses and dense films.", "g_per_cm3": 2.1}, "thermal_conductivity": {"method": "Calculated by the harmonic theory of Allen and Feldman, in r²SCAN+rVV10 without spin, by our plane-wave PAW DFT code. That relaxed the cell's atoms again at its volume, to 0.003 eV/Å, and found its force constants by perturbation theory, at 500 eV and Γ. They were interpolated to 4×4×4 wavevectors, with the long-ranged forces of the Born charges. A mode's diffusivity sums its couplings to the others by the heat flux, and we gave that sum's delta function a Gaussian's standard deviation of 1.6 meV, which is four spacings of the lower half of the modes. The modes have Bose–Einstein statistics, and the structure is frozen at every temperature. Anharmonicity, the long free paths of sound waves, any electrons' heat and a film's interfaces are left out.", "known_error": "It usually reads low, and it failed its check on films. For about 55 bulk oxide glasses at room temperature, it gave a median 0.8 of the measured value, and 0.65 to 1.1 for eight in ten. About a quarter of those were measured as diffusivities, which we multiplied by our own heat capacities. For 19 oxide and nitride films the median was 0.8 too, but that range was 0.5 to 1.6, and it predicted the changes between one laboratory's films no better than assuming none. In–Zn and In–Ga–Zn oxides read 0.45 to 0.75, and no oxide of Hf or Zr could be checked. Other temperatures are nearly unchecked, and the cold values can be much lower still, as Si₃N₄'s was at 100 K.", "cautions": ["Some of these results are doubtful; see the notes after them."], "at_300_k_w_per_m_k": 0.728, "along_x_y_and_z_at_300_k_w_per_m_k": [0.781, 0.691, 0.712], "by_temperature_w_per_m_k": {"100 K": 0.378, "150 K": 0.511, "200 K": 0.606, "250 K": 0.675, "300 K": 0.728, "400 K": 0.803, "500 K": 0.85, "600 K": 0.883}, "notes_on_the_results": {"cautions": ["In this cell, some interpolated modes away from Γ are imaginary, and are left out."]}}, "dielectric_response": {"method": "Perturbation theory in r²SCAN+rVV10 by our DFT code, on a shifted 2×2×2 mesh, with the ions' part from the harmonic modes at Γ. One soft mode can dominate that part in a cell.", "known_error": "These weren't themselves checked against measurements. In 356 oxide cells both constants were a median 2% above those of a method in VASP, whose static constant erred by about 25% against measured oxides. That one was 1.6 to 1.8 times too high for five of nine films with much La or Zr, and only 0.4 to 0.6 of the four highest measured constants, those of Nb₂O₅, SrTa₂O₆, LaLuO₃ and a bismuth borate.", "electronic_dielectric_constant": 2.2, "static_dielectric_constant": 4.12, "mean_born_charges_e": {"Al": 2.72, "B": 2.09, "N": -1.77, "O": -1.6, "Si": 3.2}}, "notes_on_the_results": {"caution": ["In this cell, as last relaxed in r²SCAN+rVV10 by our DFT code, boron has only two neighbours within 2 Å at 3 of 12 sites. The learned potential's fast quench often leaves such atoms, which a real glass needn't have. In r²SCAN+rVV10, cells with them typically have a harmonic mode at 1,800 to 2,100 cm⁻¹, which cells without them lack."]}, "run_times": ["r²SCAN+rVV10 relaxation, perturbation theory with a field and Allen–Feldman sums in our DFT code (101 atoms): 464 s on 16 vCPUs (AMD EPYC)."]}